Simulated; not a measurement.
{"formula": "ThRh2B2C", "space_group": "I4/mmm", "property": "Seebeck coefficient against doping and temperature", "of": {"carriers": "holes"}, "method": {"name": "Boltzmann equation at a constant relaxation time, on r²SCAN's bands with spin–orbit coupling", "program": "The DFT code and BoltzTraP2 26.3.1", "known_error": "In our tests on six undoped semimetals at 300 K, it had the wrong sign in four, and missed the measured coefficients by 9 to 177 μV/K. In later tests with the DFT code on ScAs and WSi₂, whose bands overlap by over 1 eV, it had the right signs, and missed their small coefficients by up to 7 μV/K. Our only test on a doped crystal whose bands overlap by over 0.1 eV in r²SCAN was Cu₃SbSe₄, which is really a semiconductor, and there it missed measured coefficients by up to 340 μV/K."}, "notes": ["Each mass is that of one parabolic band with as many holes and the same conductivity or Seebeck coefficient. Those are of the holes alone, and count the undoped crystal's own among them.", "The values without an axis are for grains of all orientations side by side.", "While one sign of carrier conducts, the coefficient depends on how the relaxation time changes with energy, and not on its length. The second set of values has scattering in proportion to the density of states, which in doped crystals missed measurements by more, nearly always falling short, and sometimes had the wrong sign. Among undoped semimetals it had the measured sign in CoSi, NbP, NbAs, TaAs and ScAs, but on r²SCAN's bands not in Fe₂VAl.", "Doping only moves the Fermi level in the static crystal's bands, which is crude at 10²¹ per cm³. Phonon drag and polarons are left out, and whether the crystal can be so doped or so heated isn't calculated."], "caution": "Some of these results are doubtful; see the notes after them.", "structure": {"cell": {"a": 3.867, "c": 10.208}, "sites": [["Th", "2a", 0, 0, 0], ["Rh", "4d", 0, 0.5, 0.25], ["B", "4e", 0, 0, 0.3515], ["C", "2b", 0, 0, 0.5]], "relaxed_in": "r²SCAN", "starting_structure": "a calculated one from the Open Quantum Materials Database"}, "values": {"net_doping_per_cm3": [1e+18, 1e+19, 1e+20, 1e+21], "seebeck_coefficient_microvolt_per_K": {"300 K": [1, 1, 1, 0], "600 K": [-1, -1, -1, -1], "900 K": [-3, -3, -3, -3]}, "seebeck_coefficient_with_scattering_by_density_of_states_microvolt_per_K": {"300 K": [3, 3, 3, 1], "600 K": [3, 3, 3, 1], "900 K": [3, 3, 2, -2]}, "seebeck_coefficient_by_axis_microvolt_per_K": {"a": {"300 K": [4, 4, 4, 2], "600 K": [2, 3, 3, 3], "900 K": [2, 2, 2, 3]}, "c": {"300 K": [-3, -3, -3, -4], "600 K": [-7, -7, -7, -8], "900 K": [-10, -10, -10, -12]}}, "conductivity_over_relaxation_time_1e18_per_ohm_m_s": {"300 K": [380, 380, 380, 390], "600 K": [380, 380, 380, 380], "900 K": [390, 390, 390, 380]}, "conductivity_over_relaxation_time_by_axis_1e18_per_ohm_m_s": {"a": {"300 K": [340, 340, 340, 360], "600 K": [350, 350, 350, 350], "900 K": [350, 350, 350, 350]}, "c": {"300 K": [460, 460, 460, 450], "600 K": [460, 460, 460, 450], "900 K": [460, 460, 460, 440]}}, "undoped_seebeck_coefficient_microvolt_per_K": {"300 K": 1, "600 K": -1, "900 K": -3}, "undoped_seebeck_coefficient_with_scattering_by_density_of_states_microvolt_per_K": {"300 K": 3, "600 K": 3, "900 K": 3}, "undoped_seebeck_coefficient_by_axis_microvolt_per_K": {"a": {"300 K": 4, "600 K": 2, "900 K": 2}, "c": {"300 K": -3, "600 K": -7, "900 K": -10}}, "undoped_conductivity_over_relaxation_time_1e18_per_ohm_m_s": {"300 K": 380, "600 K": 380, "900 K": 390}, "undoped_conductivity_over_relaxation_time_by_axis_1e18_per_ohm_m_s": {"a": {"300 K": 340, "600 K": 350, "900 K": 350}, "c": {"300 K": 460, "600 K": 460, "900 K": 460}}, "undoped_carriers_of_each_sign_per_cm3": {"300 K": 3.1e+21, "600 K": 3.1e+21, "900 K": 3.1e+21}, "fermi_level_below_the_valence_band_top_eV": {"300 K": [0.98, 0.98, 0.99, 1.06], "600 K": [0.98, 0.99, 0.99, 1.06], "900 K": [0.99, 0.99, 0.99, 1.06]}, "conductivity_mass_in_electron_masses": {"300 K": [0.42, 0.42, 0.42, 0.44], "600 K": [0.42, 0.42, 0.42, 0.45], "900 K": [0.42, 0.42, 0.42, 0.46]}, "seebeck_mass_in_electron_masses": {"300 K": [0.81, 0.81, 0.82, 0.59], "600 K": [0.58, 0.58, 0.58, 0.55], "900 K": [0.54, 0.54, 0.54, 0.52]}, "highest_power_factor_over_relaxation_time_1e10_W_per_m_K2_s": {"300 K": 0.069}, "doping_at_that_power_factor_per_cm3": {"300 K": 3e+20}, "seebeck_coefficient_at_that_power_factor_microvolt_per_K": {"300 K": 1}, "overlap_of_these_bands_eV": 1.83}, "ground_state": {"method": "r²SCAN", "program": "dft", "energy_above_hull_meV_per_atom": 0, "magnetic_order": "none"}, "notes_on_the_results": {"notes": ["The undoped crystal's own electrons and holes change the coefficient by 10 μV/K or more up to 10²¹ per cm³ at 300 K, up to 10²¹ at 600 K and up to 10²¹ at 900 K, and the second set's often at heavier doping and lower temperature too. Those values, of which some even have their sign reversed, hang on the overlap, and on giving electrons and holes the same relaxation time. r²SCAN can close a real gap.", "The bands have an overlap of 1.83 eV, against an overlap of 1.80 eV without spin–orbit coupling. A narrow gap or an overlap can change much with the method, and these results with it. r²SCAN puts empty f bands too low and filled ones too high, so these results would be unreliable if the narrow f bands of Th lay near a band edge, which this calculation doesn't tell.", "Within 0.3 eV of their top, the valence bands have maxima at the zone-boundary point k = (0, 0, 1) (one valley). Here k is in the reciprocal axes of the conventional cell. Valleys with a barrier of under 15 meV between them count as one.", "BoltzTraP2 interpolated the bands from 821 k-points that symmetry leaves distinct, and misses further points in and around the overlap by about 7 meV.", "If the real crystal has a gap, even HSE06 may leave it too narrow or closed, since the structure was relaxed without one, which can move the bonds that set it.", "The undoped values hang on the overlap, and the coefficient above all on the assumption that electrons and holes have the same relaxation time. At 600 and 900 K the two sets disagree even in its sign, so the bands alone don't settle it.", "The highest power factor is sought among the dopings of 10¹⁷ to 10²¹ per cm³ that give the coefficient the carriers' own sign, and leave the Fermi level within 0.5 eV of the overlap. At 600 and 900 K there is no such doping. At 300 K its coefficient is under 100 μV/K in size, so the carriers' own conduction of heat would leave a poor thermoelectric."]}, "run_times": {"this_property": ["r²SCAN+SOC single point with band energies, 4 runs (6 atoms, 800 k-points): from 11 s (bands at 60 k-points) to 17 s (bands at 262 k-points) on 16 vCPUs (AMD EPYC), summing to 62 s.", "BoltzTraP2, band interpolation and Boltzmann transport (6 atoms, 10 bands, 821 irreducible k-points): 46 s on 4 vCPUs (Intel Xeon).", "BoltzTraP2, band interpolation and search for valleys (6 atoms, 10 bands, 821 irreducible k-points): 35 s on 4 vCPUs (Intel Xeon).", "Together these used 22 vCPU-minutes."]}}